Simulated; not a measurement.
{"formula": "Ba3Fe2PtO9", "space_group": "P6_3mc", "property": "lattice thermal conductivity", "of": {"temperature_K": 300}, "method": {"name": "the phonons' Boltzmann equation with three-phonon, four-phonon and isotope scattering but none by spins, and wave-like tunnelling between branches, on forces from r²SCAN+U", "program": "The DFT code, phono3py 4.13 and FourPhonon 1.3, with our own scripts for the force constants", "known_error": "In our test of r²SCAN near 300 K on 44 crystals that are bonded in three dimensions, it lay typically 13% above single crystals' measured values and 50% above polycrystals', and one in ten was off by a factor of 2. None of those was a metal or a magnet, or held hydrogen."}, "notes": ["The crystal is taken as perfectly ordered, and any mixing of its elements on one kind of site, as in a solid solution, would usually lower the conductivity, and greatly if their masses differ widely.", "The conductivity is a mean over directions, for the perfect lattice as it is at 0 K, whether or not that survives to this temperature.", "The force constants were fitted to the forces in 48 randomly displaced supercells, without the long-range forces of Born charges, for which the crystal's gap in r²SCAN+U is too narrow.", "The forces are those of the antiferromagnetic state that was calculated, at 0 K. Heat that the spins carry is left out, and so is their scattering of phonons. That scattering would lower the lattice's part, above all where the spins are disordered. In our test at 300 K, MnF₂, MnO and MnTe, and NiO and Fe₂O₃ with a U, came out at 0.7 to 1.4 times their measured conductivities, but Cr₂O₃ at 3.4 times.", "The strongest bonds set the cubic forces' share, which says little of a loosely held atom.", "The carriers' medians are weighted by the heat that each mode carries, and that of the free path needn't be the product of the other two. These medians follow whichever modes still carry the heat, so more scattering can raise them.", "Branches are counted from the lowest at each wavevector.", "The phonons' mesh has 147 wavevectors, and a listed mode's share of the heat is that of all its equivalent wavevectors together. The modes nearest Γ also stand for the longer waves that the mesh misses, so their shares, and those of the lowest frequencies, depend on the mesh.", "Tunnelling between branches is in the conductivity, and is left out of the shares of the heat and of the medians.", "An element's sites are numbered in the order in which the structure lists them.", "The heat capacity and the diffusivity too are the vibrations' alone.", "Wavevectors q are in the reciprocal axes of the conventional cell.", "The values leave out spin–orbit coupling.", "The remaining notes are on the crystal's structure and ground state.", "The ground state's band edges weren't searched for again with spin–orbit coupling, so its gap with that may be too wide. The ground state's two gaps alone don't show whether spin–orbit coupling has inverted the bands.", "In our tests on oxides, the gap in r²SCAN with a U missed measured ones by 0.5 eV on average, and was about as often too wide as too narrow.", "r²SCAN+U can choose the wrong magnetic order, or give one to a crystal that really has none."], "structure": {"cell": {"a": 5.699, "c": 14.095}, "sites": [["Ba", "2a", 0, 0, 0], ["Ba", "2b", "1/3", "2/3", 0.1617], ["Ba", "2b", "1/3", "2/3", 0.8377], ["Fe", "2a", 0, 0, 0.2518], ["Fe", "2b", "1/3", "2/3", 0.5978], ["Pt", "2b", "1/3", "2/3", 0.4081], ["O", "6c", 0.1655, 0.8345, 0.3262], ["O", "6c", 0.1719, 0.8281, 0.6647], ["O", "6c", 0.483, 0.517, 0.5021]], "relaxed_in": "r²SCAN+U (U = 2.5 eV on Fe)", "starting_structure": "a guess, made by putting other elements into another crystal's structure, and relaxing or resizing it with learned potentials"}, "values": {"conductivity_W_per_m_K": 2.4, "conductivity_by_axis_W_per_m_K": {"a": 2.4, "b": 2.4, "c": 2.5}, "isotopically_pure_conductivity_W_per_m_K": 2.5, "conductivity_in_100_nm_grains_W_per_m_K": 2.0, "conductivity_by_axis_within_one_100_nm_grain_W_per_m_K": {"a": 2.1, "b": 2.1, "c": 2.0}, "frequency_below_which_heat_is_carried_in_100_nm_grains_cm-1": {"50%": 61, "90%": 194}, "percent_of_heat_by_the_lowest_three_branches_in_100_nm_grains": 50, "lattice_thermal_diffusivity_mm2_per_s": 0.94, "isochoric_heat_capacity_MJ_per_m3_K": 2.61, "heat_carriers": {"median_free_path_nm": 16, "median_speed_km_per_s": 2.7, "median_lifetime_ps": 5.8, "percent_of_heat_capacity_that_carries_half_the_heat": 0.78}, "frequency_below_which_heat_is_carried_cm-1": {"50%": 56, "90%": 180}, "percent_of_heat_by_frequency_cm-1": {"0 to 50": 30, "50 to 100": 50, "100 to 150": 5, "150 to 200": 6, "200 to 250": 2, "250 to 300": 1, "over 300": 4}, "percent_of_heat_by_branch": {"1": 17, "2": 23, "3": 13, "4": 6, "5": 14, "6": 1, "7 to 90": 26}, "modes_that_carry_the_most_heat": [{"branch": 2, "at": "q = (1/7, 0, 1/3)", "equivalent_wavevectors": 12, "frequency_cm-1": 40, "speed_km_per_s": 3.1, "lifetime_ps": 13, "percent_of_heat": 8.1}, {"branch": 3, "at": "q = (1/7, 0, 0)", "equivalent_wavevectors": 6, "frequency_cm-1": 52, "speed_km_per_s": 5.0, "lifetime_ps": 8.0, "percent_of_heat": 7.9}, {"branch": 5, "at": "q = (1/7, 0, 1/3)", "equivalent_wavevectors": 12, "frequency_cm-1": 62, "speed_km_per_s": 4.4, "lifetime_ps": 6.0, "percent_of_heat": 7.8}, {"branch": 5, "at": "q = (0, 0, 1/3)", "equivalent_wavevectors": 2, "frequency_cm-1": 44, "speed_km_per_s": 5.3, "lifetime_ps": 18, "percent_of_heat": 6.0}, {"branch": 2, "at": "q = (1/7, 0, 0)", "equivalent_wavevectors": 6, "frequency_cm-1": 29, "speed_km_per_s": 2.9, "lifetime_ps": 13, "percent_of_heat": 4.5}, {"branch": 1, "at": "q = (1/7, 0, 1/3)", "equivalent_wavevectors": 12, "frequency_cm-1": 36, "speed_km_per_s": 2.8, "lifetime_ps": 8.1, "percent_of_heat": 4.3}, {"branch": 1, "at": "q = (1/7, 0, 0)", "equivalent_wavevectors": 6, "frequency_cm-1": 24, "speed_km_per_s": 2.5, "lifetime_ps": 11, "percent_of_heat": 2.6}, {"branch": 1, "at": "q = (1/7, 1/7, 1/3)", "equivalent_wavevectors": 12, "frequency_cm-1": 52, "speed_km_per_s": 2.7, "lifetime_ps": 5.8, "percent_of_heat": 2.2}], "heat_capacity_weighted_anharmonic_linewidth_percent_of_frequency": 3.2, "cubic_forces_at_classical_thermal_displacements_percent_of_harmonic": 17, "four_phonon_percent_of_heat_carrying_phonons_scattering": 10, "tunnelling_percent_of_conductivity": 17}, "ground_state": {"method": "r²SCAN+U", "program": "dft", "energy_above_hull_meV_per_atom": 0, "magnetic_order": "antiferromagnetic"}, "notes_on_the_results": {"notes": ["The conductivity would be 9% higher without four-phonon scattering, and unchanged in the relaxation-time approximation.", "Our own correction for the longest sound waves, which phono3py's mesh samples poorly, gives 15% of the conductivity.", "The grains' walls are taken to scatter every phonon. The conductivity in grains includes 0.41 W/(m K) of tunnelling, which was calculated again with the walls' scattering added to the modes' widths. The values by axis within one grain include tunnelling.", "Tunnelling isn't calculated again for the mean values without four-phonon scattering and with one isotope of each element, but is held at 0.41 W/(m K).", "By the fitted force constants, the lowest optical mode at Γ is 57 cm⁻¹, moving the atoms mostly perpendicular to c, with 47% of its kinetic energy on Ba (33% on Ba3), 29% on Pt and 14% on O (11% on O1); and the lowest mode of the waves that double the cell, at A, is 31 cm⁻¹, moving the atoms mostly perpendicular to c, with 49% of its kinetic energy on Ba (18% on Ba3 and 16% on Ba2), 22% on Pt, 17% on O and 12% on Fe. Under 40 cm⁻¹ the fit can be off by tens of cm⁻¹, and can hide a weak instability. A mode can be low because its atoms are heavy, so these shares needn't show which atom is held most loosely.", "A separate calculation of its harmonic spectrum, by frozen waves, found no imaginary mode at its own wavevectors."]}, "run_times": {"this_property": ["Drawing of randomly displaced supercells: 3 s on 4 vCPUs (Intel Xeon).", "r²SCAN+U single point, 52 runs (spin-polarised): from 92 s (90 atoms, 18 k-points) to 11 min (150 atoms, 36 k-points) on 16 vCPUs, summing to 3.5 h.", "phono3py and FourPhonon, phonon Boltzmann transport with three-phonon scattering and randomly sampled four-phonon processes, after a fit of force constants to given forces (30 atoms, 147 three-phonon q-points): 3.7 min on 16 vCPUs (AMD EPYC).", "Together these used 56 vCPU-hours."]}}